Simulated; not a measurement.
{"material": "amorphous SiO₂/largely crystalline HfO₂ with an oxide layer of 75% Mg and 25% Pr", "family": "dipole layers between amorphous silica and largely crystalline hafnia", "design": {"dopant": "Mg", "codopant": "Pr", "share": 25}, "added_cations_1e14_per_cm2": {"Mg": 5.44, "Pr": 1.81}, "method": "Learned potentials made this structure. NEP89 quenched the two films, and PET-MAD relaxed them, and then, with every mass set to 25 u, melted the middle of the stack at 5000 K, held it at 3200 K for 4.5 ps, cooled it to 1400 K in 9 ps and then to 100 K, and relaxed it. r²SCAN in our DFT code at 500 eV (PAW, Γ point, dipole correction) then relaxed it for up to 12 steps, towards 0.12 eV/Å. Atoms tagged 0 stayed where the potentials put them, and those tagged 2 moved as one body. The undoped stacks' and crystalline oxides' values were calculated beforehand in our DFT code, with the same PAW files. A threshold shift is the vacuum step of a blank, which is the same stack with a layer of HfO₂, less this stack's. The learned potential is poor for open 4f shells, so it melted La in place of Pr, and only the DFT relaxation tells the two apart. There Pr is trivalent, with its 4f electrons held in the core, so their levels are left out of the gap.", "check_against_measurements": "This method missed its check: for six elements, differences between mean shifts were 0.32 V off, where 0.25 was allowed and predicting no change gives 0.44. That supports a large change's direction, and not its size. The other quantities are unchecked. No measured shift was compared for Pr.", "limits": "There is no silicon channel, gate metal or fixed charge, and the layer was put at the interface by hand. The potentials have no explicit long-range electrostatics. PET-MAD's energies favour large dipoles more than r²SCAN's do, so it probably exaggerates differences between layers. The slab's free faces can set its gap. The melt's height is fixed by an assumed volume for each oxide, which the added thickness mostly repeats.", "note": "This is one small glass. Its step scatters from glass to glass by 0.6 to 1.2 V, depending on the layer, so only the mean of many is a prediction. A state's shares are as our DFT code divides it among the atoms, and another division would give other shares.", "caution": "Some of these results are doubtful; see the notes after them.", "zero_of_the_shifts": "The blank only adds HfO₂ to HfO₂, which should shift nothing, yet its vacuum step lies 0.26 ± 0.05 V from that of the stack with no layer, for an unknown cause. So the zero of these shifts is unsure by about that much, and those from the blank were mostly more negative than the measured ones.", "threshold_shift_of_all_cells_V": {"mean": -0.412, "standard_error": 0.072, "cells": 128, "mean_from_the_stack_with_no_layer": -0.147}, "r2SCAN": {"vacuum_step_hafnia_less_silica_eV": 1.088, "slab_gap_eV": 1.598, "highest_filled_state_shares": {"O": 0.95, "Si": 0.0, "Hf": 0.04, "Mg": 0.0, "Pr": 0.0}, "lowest_empty_state_shares": {"O": 0.49, "Si": 0.5, "Hf": 0.0, "Mg": 0.0, "Pr": 0.0}, "threshold_shift_V": -2.503, "largest_force_left_eV_per_angstrom": 1.008, "dopants": {"Mg": {"effective_coordination_number": 3.78, "oxygen_bond_angstrom": 1.968, "share_of_its_oxygens_on_Si": 0.3, "share_of_its_oxygens_on_Hf": 0.75}, "Pr": {"effective_coordination_number": 4.82, "oxygen_bond_angstrom": 2.325, "share_of_its_oxygens_on_Si": 0.22, "share_of_its_oxygens_on_Hf": 0.89}}, "Si_O_Si_bridges": 43, "oxygens_on_one_Si": 9, "O_O_bonds": 0}, "structure_from_the_learned_potentials": {"cell_angstrom": [10.5, 10.5, 28.0], "elements": "O O O O O Si Si O Si Si Si O Si Si O O O Si O Si Si O O Si Si Si O O O O O Si O O O O O O O O Si O O O Si O O O O O O O O Si O O O Si Si O Si Si Si O Si O Si O O O O O Hf O O O Hf O Hf O O O O O O O Hf O O O Hf Hf O O O O Hf O O O O O O Hf Hf O Hf O Hf O O Hf O O Hf Hf O O Hf O Hf O Hf O Hf O Hf O O Hf O Hf O O Hf O O O O O O O Hf Hf O Mg Pr Mg Mg Mg O O O O O O Mg Mg O O Pr", "tags": "10101100000011110010110100110001001100111010000101011100101101001011011021122222121211221221222121211111111222211122211221121112221212122121121111111111111111111", "positions_angstrom": [[9.517, 10.021, 9.518], [6.463, 9.793, 5.004], [6.451, 7.474, 17.633], [7.145, 3.904, 5.385], [6.356, 3.691, 11.592], [9.17, 0.89, 8.685], [5.062, 9.721, 5.842], [4.737, 3.018, 5.928], [2.286, 0.317, 5.922], [1.471, 7.931, 7.191], [6.609, 5.971, 8.278], [3.157, 4.156, 7.658], [1.967, 6.416, 11.223], [9.359, 6.097, 10.831], [1.394, 8.366, 8.779], [4.405, 3.031, 13.4], [5.326, 6.929, 7.903], [5.747, 4.28, 6.12], [0.334, 6.409, 11.4], [3.699, 2.698, 7.118], [2.313, 9.121, 9.83], [4.6, 1.758, 11.002], [3.79, 0.089, 5.286], [5.39, 2.505, 12.29], [8.681, 3.822, 5.953], [6.807, 9.943, 8.272], [2.924, 0.079, 9.704], [6.947, 9.125, 9.661], [4.597, 8.189, 5.733], [6.177, 4.528, 7.671], [0.676, 4.201, 8.297], [3.67, 1.696, 9.724], [8.748, 3.639, 7.573], [8.982, 10.395, 5.065], [9.861, 5.824, 15.269], [6.676, 5.786, 9.867], [1.889, 9.407, 6.634], [8.011, 6.479, 7.557], [9.696, 2.205, 9.484], [7.538, 0.896, 8.542], [2.161, 4.204, 8.952], [4.516, 2.015, 8.337], [8.229, 5.695, 11.946], [9.978, 0.842, 7.281], [9.97, 1.032, 5.666], [5.452, 10.163, 7.382], [8.366, 7.775, 5.242], [2.448, 2.787, 9.764], [2.732, 6.909, 6.939], [2.481, 8.079, 10.995], [0.962, 0.732, 5.058], [5.687, 6.152, 12.261], [1.454, 0.561, 17.102], [5.906, 6.644, 13.798], [9.45, 2.54, 5.306], [2.49, 1.681, 6.796], [6.112, 5.408, 14.795], [7.912, 9.303, 5.583], [8.505, 8.966, 10.26], [8.984, 7.455, 10.024], [9.066, 6.73, 6.297], [6.703, 5.254, 11.404], [4.341, 6.862, 6.593], [4.889, 5.607, 5.688], [4.295, 9.012, 14.175], [9.337, 5.275, 5.615], [9.738, 3.694, 8.826], [8.444, 9.342, 11.805], [0.046, 7.358, 6.627], [2.338, 5.524, 9.886], [9.314, 4.796, 9.893], [7.828, 9.237, 7.217], [9.594, 9.383, 21.456], [8.944, 5.973, 19.331], [4.167, 0.738, 17.423], [0.207, 0.633, 21.176], [6.925, 7.632, 22.547], [5.774, 2.382, 22.986], [4.334, 2.381, 21.466], [2.966, 9.374, 22.928], [9.401, 9.359, 19.322], [0.522, 5.883, 22.992], [1.629, 5.713, 18.654], [5.774, 5.886, 22.986], [6.933, 2.383, 19.036], [9.431, 2.352, 19.278], [6.926, 4.133, 22.552], [2.965, 5.877, 22.94], [5.044, 9.761, 15.386], [0.207, 4.131, 21.179], [9.591, 2.383, 21.458], [2.674, 7.515, 18.762], [2.929, 0.631, 20.981], [5.454, 4.131, 21.17], [2.966, 2.373, 22.945], [4.262, 4.07, 17.227], [9.593, 5.883, 21.455], [4.148, 2.421, 19.348], [0.522, 2.38, 22.996], [7.015, 7.836, 13.765], [6.42, 1.341, 12.83], [4.138, 9.4, 19.323], [6.874, 4.582, 17.577], [5.458, 2.402, 17.682], [0.896, 5.563, 16.646], [6.831, 9.436, 19.147], [0.148, 9.346, 17.607], [5.456, 7.629, 21.16], [4.337, 5.879, 21.465], [2.932, 7.619, 20.98], [8.213, 2.386, 22.924], [8.033, 7.759, 18.807], [9.383, 0.57, 17.4], [4.107, 5.852, 19.312], [1.674, 7.628, 22.565], [1.672, 4.128, 22.572], [8.182, 4.133, 20.967], [3.956, 7.762, 17.296], [2.823, 4.042, 18.754], [8.182, 0.637, 20.967], [6.923, 0.633, 22.549], [9.019, 8.142, 17.094], [2.753, 0.613, 18.848], [8.213, 9.383, 22.916], [0.175, 2.35, 17.527], [1.626, 3.669, 17.045], [7.964, 0.608, 18.848], [2.93, 4.12, 20.988], [0.523, 9.38, 22.993], [4.339, 9.379, 21.458], [0.052, 9.641, 15.355], [1.674, 0.629, 22.567], [1.616, 2.291, 19.081], [0.21, 7.633, 21.171], [8.245, 4.105, 18.898], [5.774, 9.383, 22.979], [8.214, 5.886, 22.919], [1.168, 7.631, 17.116], [8.184, 7.63, 20.964], [6.648, 0.538, 17.227], [1.631, 9.339, 19.017], [5.452, 0.633, 21.164], [6.88, 9.873, 12.909], [5.336, 9.282, 17.674], [9.617, 4.169, 17.426], [5.251, 5.903, 17.621], [8.163, 4.094, 15.494], [2.655, 6.881, 14.223], [1.862, 10.3, 15.371], [9.276, 0.609, 15.435], [4.542, 7.381, 14.293], [6.038, 2.692, 15.726], [4.928, 9.481, 12.769], [2.642, 6.024, 12.548], [2.434, 5.558, 15.495], [7.775, 10.314, 14.578], [4.534, 4.004, 15.109], [6.21, 0.84, 15.314], [2.685, 9.02, 14.246], [9.776, 2.414, 15.542], [9.144, 7.894, 14.838]]}, "structure_after_r2SCAN": {"cell_angstrom": [10.5, 10.5, 28.0], "elements": "O O O O O Si Si O Si Si Si O Si Si O O O Si O Si Si O O Si Si Si O O O O O Si O O O O O O O O Si O O O Si O O O O O O O O Si O O O Si Si O Si Si Si O Si O Si O O O O O Hf O O O Hf O Hf O O O O O O O Hf O O O Hf Hf O O O O Hf O O O O O O Hf Hf O Hf O Hf O O Hf O O Hf Hf O O Hf O Hf O Hf O Hf O Hf O O Hf O Hf O O Hf O O O O O O O Hf Hf O Mg Pr Mg Mg Mg O O O O O O Mg Mg O O Pr", "tags": "10101100000011110010110100110001001100111010000101011100101101001011011021122222121211221221222121211111111222211122211221121112221212122121121111111111111111111", "positions_angstrom": [[9.459, 10.075, 9.586], [6.463, 9.793, 5.004], [6.0, 7.485, 18.348], [7.145, 3.904, 5.385], [6.401, 3.738, 11.368], [9.156, 0.909, 8.7], [5.062, 9.721, 5.842], [4.737, 3.018, 5.928], [2.286, 0.317, 5.922], [1.471, 7.931, 7.191], [6.609, 5.971, 8.278], [3.157, 4.156, 7.658], [2.013, 6.373, 11.274], [9.389, 6.15, 10.815], [1.416, 8.361, 8.775], [4.841, 2.978, 13.408], [5.326, 6.929, 7.903], [5.747, 4.28, 6.12], [0.384, 6.398, 11.351], [3.699, 2.698, 7.118], [2.323, 9.095, 9.851], [4.576, 1.787, 10.986], [3.79, 0.089, 5.286], [5.613, 2.47, 12.129], [8.681, 3.822, 5.953], [6.807, 9.943, 8.272], [2.952, 0.043, 9.696], [6.926, 9.138, 9.656], [4.597, 8.189, 5.733], [6.177, 4.528, 7.671], [0.676, 4.201, 8.297], [3.663, 1.676, 9.717], [8.748, 3.639, 7.573], [8.982, 10.395, 5.065], [9.569, 5.862, 15.875], [6.659, 5.889, 9.871], [1.889, 9.407, 6.634], [8.011, 6.479, 7.557], [9.682, 2.233, 9.481], [7.531, 0.911, 8.488], [2.162, 4.184, 8.963], [4.516, 2.015, 8.337], [8.276, 5.716, 11.913], [9.978, 0.842, 7.281], [9.97, 1.032, 5.666], [5.452, 10.163, 7.382], [8.366, 7.775, 5.242], [2.419, 2.74, 9.724], [2.732, 6.909, 6.939], [2.545, 8.024, 10.978], [0.962, 0.732, 5.058], [5.782, 6.167, 12.364], [1.22, 0.456, 17.723], [6.057, 6.602, 13.924], [9.45, 2.54, 5.306], [2.49, 1.681, 6.796], [6.327, 5.284, 14.815], [7.912, 9.303, 5.583], [8.456, 9.002, 10.338], [9.012, 7.52, 10.03], [9.066, 6.73, 6.297], [6.747, 5.311, 11.403], [4.341, 6.862, 6.593], [4.889, 5.607, 5.688], [4.39, 8.914, 14.744], [9.337, 5.275, 5.615], [9.731, 3.72, 8.833], [8.365, 9.293, 11.888], [0.046, 7.358, 6.627], [2.398, 5.461, 9.939], [9.31, 4.876, 9.83], [7.828, 9.237, 7.217], [9.324, 9.457, 22.031], [8.656, 6.048, 19.886], [3.92, 0.737, 17.97], [-0.063, 0.707, 21.752], [6.655, 7.707, 23.122], [5.504, 2.457, 23.561], [4.065, 2.455, 22.042], [2.696, 9.449, 23.504], [9.079, 9.461, 19.921], [0.252, 5.958, 23.567], [1.419, 5.8, 19.188], [5.505, 5.96, 23.561], [6.692, 2.48, 19.498], [9.199, 2.38, 19.834], [6.656, 4.208, 23.127], [2.695, 5.952, 23.515], [5.162, 9.53, 16.017], [-0.063, 4.205, 21.755], [9.321, 2.457, 22.034], [2.379, 7.63, 19.381], [2.659, 0.706, 21.556], [5.184, 4.205, 21.746], [2.696, 2.448, 23.52], [4.13, 4.084, 17.754], [9.323, 5.957, 22.03], [3.93, 2.477, 19.88], [0.252, 2.454, 23.571], [7.13, 7.821, 13.966], [6.708, 1.282, 12.349], [3.843, 9.442, 19.928], [6.79, 4.685, 18.02], [5.182, 2.366, 18.186], [0.663, 5.66, 17.194], [6.546, 9.52, 19.775], [-0.191, 9.458, 18.279], [5.186, 7.703, 21.736], [4.067, 5.953, 22.041], [2.662, 7.693, 21.556], [7.943, 2.461, 23.499], [7.665, 7.821, 19.439], [9.119, 0.661, 17.874], [3.861, 5.962, 19.817], [1.404, 7.702, 23.141], [1.402, 4.202, 23.147], [7.912, 4.207, 21.542], [3.374, 8.257, 17.726], [2.625, 4.108, 19.279], [7.912, 0.711, 21.542], [6.653, 0.708, 23.125], [8.609, 8.278, 17.724], [2.487, 0.633, 19.424], [7.943, 9.458, 23.492], [0.029, 2.389, 18.054], [1.461, 3.794, 17.554], [7.741, 0.691, 19.422], [2.66, 4.195, 21.563], [0.253, 9.455, 23.568], [4.069, 9.454, 22.033], [-0.038, 9.495, 15.937], [1.404, 0.703, 23.143], [1.414, 2.369, 19.592], [-0.06, 7.708, 21.747], [8.053, 4.155, 19.452], [5.504, 9.457, 23.555], [7.944, 5.961, 23.494], [0.837, 7.756, 17.749], [7.914, 7.705, 21.54], [6.405, 0.531, 17.849], [1.296, 9.386, 19.71], [5.182, 0.707, 21.74], [6.974, 9.953, 13.178], [5.074, 9.369, 18.294], [9.472, 4.191, 18.021], [5.125, 5.753, 18.28], [8.112, 4.08, 16.091], [2.715, 6.809, 14.38], [1.918, 9.125, 16.505], [9.469, 0.64, 15.811], [4.683, 7.266, 14.52], [5.985, 2.558, 16.176], [5.034, 9.662, 13.451], [2.643, 6.034, 12.644], [1.979, 5.984, 15.877], [7.813, 10.511, 14.851], [4.97, 3.785, 15.123], [6.292, 0.651, 15.961], [2.788, 8.806, 14.862], [9.761, 2.474, 16.052], [8.896, 7.946, 15.529]]}, "notes_on_the_results": {"known_limit": "Where our DFT code holds a lanthanide's 4f shell in the core, it uses pslibrary's PAW files with an added f projector. That projector was set by agreement with VASP, so a repeat in VASP isn't wholly independent. "}, "run_times": ["melt and quench of 2 cells with the learned potential PET-MAD, 64 runs (161 atoms): 2,188 to 4,863 s each on 4 vCPUs (AMD EPYC, Intel Xeon).", "r²SCAN relaxation in our DFT code, 128 runs (161 atoms): 121 to 919 s each on 16 vCPUs (AMD EPYC, Intel Xeon).", "HSE06 single point in our DFT code, 4 runs (161 atoms): 596 to 662 s each on 16 vCPUs (AMD EPYC)."]}